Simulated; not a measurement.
{"material": "amorphous La₂₂Ta₂₂Te₅₆ oxide", "family": "optical oxide films and glasses", "design": {"base": "Te", "second": "Ta", "second_percent": 22, "third": "La", "third_percent": 22, "fourth": null, "fourth_percent": 0}, "nominal_atomic_percent": {"La": 7.33, "O": 66.67, "Ta": 7.33, "Te": 18.67}, "method": "The learned potential PET-MAD-S 1.6 cooled 6 melts of about 98 atoms (starting temperature 2800 to 3700 K) at 61 to 82 K/ps, with its pressure corrected to DFT's, to 45% of their starting temperature, and then to 300 K in a few ps. r²SCAN+rVV10 then relaxed each glass's atoms and volume at 0 K. Springs kept the hot anions from pairing. So fast a quench leaves more disorder than a real glass has, and the composition may really crystallise or unmix. VASP then calculated the cells in r²SCAN+rVV10 at one k-point, without spin. A cell counts as relaxed if no force is over 0.15 eV/Å. A learned potential proposes how the ions follow a strain or a field, and directions in which it slides are pinned. That can leave one cell's modulus a fifth too high. The moduli are Voigt's averages, an upper bound. Neighbours are counted within 1.32 times the cation's usual distance to its three nearest anions, and their means are over the cations. The mean bond length averages each kind of bond's median. The formation energy is from the elements' crystals and molecules, whose runs had their own cutoff and k-meshes, with no correction. The electrons' responses are plain r²SCAN's. The spectrum is of independent electrons on a finer mesh, with the empty bands raised by HSE06's shift. Tauc's line is fitted where α is 30,000 to 200,000 per cm, and no gap is given where it ends well below the cells' lowest transitions. The index is at 633 nm, from ε∞ in a finite field, with that spectrum's dispersion.", "check_against_measurements": {"summary": "Against measurements on dense films and bulk glasses of oxides and oxynitrides, this method's mean error, and its root-mean-square error in a change, were: density 1% low and 5% (45 cases); Young's modulus 18% low and 21% (29 cases); index 1% high and 3% (34 cases); dielectric constant κ 3% low and 37% (76 cases); Tauc gap 13% low and 23% (31 cases, and 1 with no value). Over amorphous materials of all sorts, they were 1% high and 2% for 50 bond lengths, and 1% high and 13% for 53 coordination numbers. No formation energy or thermal conductivity was compared.", "properties": {"density": {"bar": "met", "least_change_taken_as_resolved": "12%"}, "Young's modulus": {"bar": "missed, with an error in a change of 21% (23% among films), against a bar of 11% and 64% for predicting no change", "least_change_taken_as_resolved": "26%"}, "refractive index": {"bar": "missed, with an error in a change of 4.1% among films, against a bar of 3.5% and 19% for predicting no change", "least_change_taken_as_resolved": "7%"}, "dielectric constant κ": {"bar": "missed, with an error in a change of 37% (45% among films), against a bar of 15% and 90% for predicting no change", "least_change_taken_as_resolved": "57%"}, "Tauc gap": {"bar": "missed, with an error in a change of 23%, against a bar of 9% and 39% for predicting no change", "least_change_taken_as_resolved": "26%"}, "mean bond length": {"bar": "missed, with an error in a change of 2.7% among films, against a bar of 2% and 22% for predicting no change", "least_change_taken_as_resolved": "4%"}, "mean coordination number": {"bar": "missed, with an error in a change of 13% (15% among films), against a bar of 10% and 69% for predicting no change", "least_change_taken_as_resolved": "17%"}}}, "density_g_per_cm3": {"mean": 6.13, "standard_error": 0.043, "cells": 6}, "youngs_modulus_gpa": {"mean": 57.02, "standard_error": 3.195, "cells": 6}, "refractive_index": {"mean": 2.097, "standard_error": 0.008, "cells": 4}, "static_dielectric_constant": {"mean": 20.883, "standard_error": 1.287, "cells": 4}, "tauc_gap_ev": {"mean": 3.885, "standard_error": 0.095, "cells": 4}, "mean_coordination": {"mean": 5.168, "standard_error": 0.06, "cells": 6}, "mean_bond_length_angstrom": {"mean": 2.154, "standard_error": 0.007, "cells": 6}, "formation_energy_ev_per_atom": {"mean": -2.144, "standard_error": 0.015, "cells": 6}, "reuss_lower_bound_on_youngs_modulus_gpa": 40.889, "neighbours": {"La": {"O": {"number": 8.116, "median_distance_angstrom": 2.531}}, "O": {"La": {"number": 0.89, "median_distance_angstrom": 2.531}, "Ta": {"number": 0.645, "median_distance_angstrom": 1.995}, "Te": {"number": 1.048, "median_distance_angstrom": 1.931}}, "Ta": {"O": {"number": 5.884, "median_distance_angstrom": 1.995}}, "Te": {"O": {"number": 3.736, "median_distance_angstrom": 1.931}}}, "spectrum": {"note": "Near and below the gap it includes the defect states that so fast a quench leaves.", "photon_energy_ev": [2.9, 3.4, 3.9, 4.4, 4.9, 5.4, 5.9, 6.4, 6.9], "epsilon_2": [0.0, 0.0, 0.045, 0.444, 1.393, 2.604, 4.005, 5.103, 5.498]}, "notes_on_the_results": {"remarks": ["HSE06's highest filled and lowest empty levels at Γ, which may be a defect's, lie 3.97, 3.76, 3.71, 4.10 eV apart in the cells. It puts the six levels on each side of the gap 0.89 eV further apart, on average, than r²SCAN does.", "Tauc's line is fitted to the cells' mean r²SCAN spectrum of independent electrons, raised by that much, where α is 30,000 to 200,000 cm⁻¹. α first reaches 10,000 cm⁻¹ at 4.20 eV and 100,000 cm⁻¹ at 4.80 eV.", "The cells' own indices are 2.081, 2.107, 2.112, 2.086, and those cells' mean density is 6.133 g/cm³."]}, "run_times": ["melt and quench on the learned potential PET-MAD-S 1.6 (with VASP's single points, to correct its pressure), 6 runs (96 to 102 atoms): 7,260 to 7,809 s each on 4 vCPUs (AMD EPYC).", "r²SCAN+rVV10 relaxation in VASP, 6 runs (96 to 102 atoms): 944 to 4,084 s each on 16 vCPUs (AMD EPYC, Intel Xeon).", "r²SCAN response to a field in VASP, 4 runs (96 to 102 atoms): 1,456 to 4,904 s each on 16 vCPUs (AMD EPYC, Intel Xeon).", "r²SCAN response to a field in VASP (again, by damped steps, as the Born charges had missed their sum rule) (99 atoms): 7,509 s on 16 vCPUs (AMD EPYC).", "r²SCAN+rVV10 force constants in VASP, 4 runs (96 to 102 atoms): 631 to 1,567 s each on 16 vCPUs (AMD EPYC, Intel Xeon).", "r²SCAN+rVV10 elastic constants in VASP, 6 runs (96 to 102 atoms): 1,095 to 1,727 s each on 16 vCPUs (AMD EPYC, Intel Xeon).", "HSE06 levels in VASP, 4 runs (96 to 102 atoms): 346 to 447 s each on 16 vCPUs (AMD EPYC, Intel Xeon).", "r²SCAN optical spectrum in VASP, 4 runs (96 to 102 atoms): 645 to 1,144 s each on 16 vCPUs (AMD EPYC, Intel Xeon)."]}